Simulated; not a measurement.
{"formula": "LaYSc6", "space_group": "P-6m2", "property": "plasma frequency and Fermi velocity", "method": {"name": "r²SCAN", "program": "The DFT code and BoltzTraP2 26.3.1", "known_error": "In our tests on 28 metals, its plasma frequencies missed the measured ones by 13% in the median and were mostly too high, most of all in the magnets Fe and FeSn, at 1.7 and 2.6 times the measured."}, "notes": ["BoltzTraP2 interpolated the bands from 520 irreducible k-points. The sums over the Fermi surface are at 300 K, without spin–orbit coupling. The plasma frequency is Drude's, unscreened. All electrons are taken to have one mean free path λ, which isn't calculated. Correlations that make electrons heavier are left out.", "These are the figures of the magnetic order that is given, and can change much with that order.", "The remaining notes are on the crystal's structure and ground state.", "r²SCAN can give a metal moments that are too large, or that the real one lacks, and can choose the wrong order."], "values": {"plasma_frequency_eV": 2.2, "rms_fermi_velocity_1e5_m_per_s": 2.1, "resistivity_times_mean_free_path_1e-16_ohm_m2": 24.5, "lowest_plasma_frequency_eV": 1.6, "highest_plasma_frequency_eV": 3.06, "resistivity_times_mean_free_path_along_best_axis_1e-16_ohm_m2": 14.6, "resistivity_times_mean_free_path_along_worst_axis_1e-16_ohm_m2": 37.1, "spin_polarisation_of_current_percent": -51}, "structure": {"cell": {"a": 6.839, "c": 5.438}, "sites": [["La", "1a", 0, 0, 0], ["Y", "1d", "1/3", "2/3", 0.5], ["Sc", "3j", 0.5047, 0.4953, 0], ["Sc", "3k", 0.8281, 0.1719, 0.5]], "relaxed_in": "r²SCAN", "starting_structure": "a calculated one from the Alexandria database"}, "ground_state": {"method": "r²SCAN", "program": "dft", "energy_above_hull_meV_per_atom": 53, "magnetic_order": "ferromagnetic"}, "notes_on_the_results": {"notes": ["The plasma frequency is 1.60 eV in the ab plane and 3.06 along c, with a root mean square of 2.20.", "The resistivity times λ is 37.1 × 10⁻¹⁶ Ω m² in the ab plane and 14.6 along c, with a harmonic mean of 24.5.", "The mean plasma frequency is 1.09 eV for the majority spin and 1.91 eV for the minority spin, which add in squares. In these sums the two spins have 0.51 and 0.65 states per eV and atom, with root-mean-square velocities of 1.57 and 2.43 × 10⁵ m/s. With one relaxation time, the current's spin polarisation is 51%, in favour of the minority spin."]}, "run_times": {"this_property": ["r²SCAN single point with band energies, 7 runs (8 atoms, 576 k-points, spin-polarised): from 23 s (bands at 40 k-points) to 47 s (bands at 320 k-points) on 16 vCPUs (AMD EPYC), summing to 3.9 min.", "BoltzTraP2, band interpolation and Boltzmann transport, 4 runs (8 atoms, 19 bands): from 5 s (40 irreducible k-points) to 8 s (520 irreducible k-points) on 4 vCPUs (AMD EPYC), summing to 24 s.", "Together these used 64 vCPU-minutes."]}}